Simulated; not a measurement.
{"formula": "Tl2Cu2SnS4", "space_group": "Ibam", "property": "relaxed structure and ground state", "method": {"name": "r²SCAN", "program": "VASP 6.6.1", "in_general": "The crystal is relaxed with density functional theory in VASP, a plane-wave PAW code, using r²SCAN, a meta-GGA functional, with spin. DFT starts from a learned potential's guess (PET-MAD or PET-OMat) where that lies near the starting structure, and from the starting structure too where the guess goes far. A few collinear magnetic orders are tried wherever a moment survives, and the relaxation keeps the starting symmetry unless such an order lowers it. All this is at 0 K, for perfectly ordered crystals, without zero-point energy, spin–orbit coupling, a Hubbard U or long-range dispersion forces. VASP gives the energies, forces and stresses, and our own optimiser moves the atoms and the cell, with the stress corrected for the finite cutoff.", "caveats": ["Spin–orbit coupling, which is left out, may narrow or close this gap. In our tests on 202 insulators with thallium, pooled over methods from PBE and r²SCAN to hybrids and G₀W₀, it took 0.15 eV off the gap in the median, and up to 1.0."]}, "structure": {"cell": {"a": 5.288, "b": 11.493, "c": 13.603}, "sites": [["Tl", "8j", 0.2361, 0.3788, 0], ["Cu", "8g", 0, 0.2749, 0.25], ["Sn", "4a", 0, 0, 0.25], ["S", "16k", 0.2329, 0.1309, 0.1447]], "relaxed_in": "r²SCAN", "starting_structure": "a measured one from the Crystallography Open Database", "before_relaxation": {"space_group": "Ibam", "cell": {"a": 5.379, "b": 11.268, "c": 13.413}, "sites": [["Tl", "8j", 0.2345, 0.3784, 0], ["Cu", "8g", 0, 0.2809, 0.25], ["Sn", "4a", 0, 0, 0.25], ["S", "16k", 0.2309, 0.1283, 0.1415]]}}, "values": {"volume_Å3_per_atom": 22.97, "density_g_per_cm3": 6.29, "formation_energy_eV_per_atom": -0.416, "cohesive_energy_eV_per_atom": 3.4, "band_gap_eV": 0.43, "least_direct_gap_eV": 0.82, "magnetic_order": "none"}, "measured": ["Measured at 175 K: a = 5.379 Å, b = 11.268 Å and c = 13.413 Å (McGuire et al., Chemistry of Materials, 2005; COD 4000522). The relaxed volume is 1.7% larger. In the measured cell, the relaxed fractional coordinates put every atom within 0.07 Å of its measured place."], "notes_on_the_results": {"notes": ["Relaxed Tl₂Cu₂SnS₄: space group Ibam, 18 atoms in the primitive cell, 22.97 Å³ per atom, 6.29 g/cm³", "Neighbours: Tl has 8 S at 3.29 to 3.51 Å and 1 Tl at 3.74 Å [TlS₈ cube]. Cu has 4 S (2 at 2.28 and 2 at 2.51 Å) and 2 Cu at 2.71 Å [CuS₄ tetrahedron, angles 98 to 123°]. Sn has 4 S at 2.41 Å [SnS₄ tetrahedron, angles 103 to 119°]. S has 2 Cu at 2.28 and 2.51 Å, 1 Sn at 2.41 Å and 4 Tl at 3.29 to 3.51 Å. The shortest Cu–Sn distance is 3.16 Å, Tl–Cu 3.81 Å and Tl–Sn 3.93 Å.", "Formation energy: −0.416 eV per atom, from hcp Tl (space group P6_3/mmc), fcc Cu (space group Fm-3m), grey Sn (space group Fd-3m) and orthorhombic S₈ (space group Fddd).", "Magnetism: no moments survive from a start with parallel spins.", "Band gap (r²SCAN): 0.43 eV, indirect, from a point near k = (0.35, 0, 0) to Γ. The least direct gap is 0.82 eV, at Γ. Spin–orbit coupling, which is left out, may narrow or close this gap. In our tests on 202 insulators with thallium, pooled over methods from PBE and r²SCAN to hybrids and G₀W₀, it took 0.15 eV off the gap in the median, and up to 1.0. Here k is in the reciprocal axes of the conventional cell."]}, "run_times": {"this_calculation": ["VASP, r²SCAN single point (18 atoms, 12 k-points, spin-polarised, light settings): 7.3 min on 4 vCPUs (AMD EPYC).", "VASP, r²SCAN single point (18 atoms, 96 k-points): 4.2 min on 16 vCPUs (AMD EPYC).", "The learned potential PET-OMat, finite-difference Hessian to precondition DFT's relaxation, 2 runs (18 atoms): 10 to 19 s each on 4 vCPUs.", "VASP, r²SCAN relaxation, 2 runs (18 atoms): 13 min (24 k-points, 4 steps) and 40 min (72 k-points, 14 steps) on 16 vCPUs (AMD EPYC).", "VASP, r²SCAN single point with band energies (18 atoms, 72 k-points, bands at 99 k-points): 12 min on 16 vCPUs (AMD EPYC).", "Together these used 19 vCPU-hours."]}}